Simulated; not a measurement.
{"formula": "TiRhSi", "space_group": "P2_1/m", "property": "plasma frequency and Fermi velocity", "method": {"name": "r²SCAN", "program": "The DFT code and BoltzTraP2 26.3.1", "known_error": "In our tests on 28 metals, its plasma frequencies missed the measured ones by 13% in the median and were mostly too high, most of all in the magnets Fe and FeSn, at 1.7 and 2.6 times the measured."}, "notes": ["BoltzTraP2 interpolated the bands from 1586 irreducible k-points. The sums over the Fermi surface are at 300 K, without spin–orbit coupling. The plasma frequency is Drude's, unscreened. All electrons are taken to have one mean free path λ, which isn't calculated. Correlations that make electrons heavier are left out."], "caution": "The crystal's structure or ground state is in some doubt; see the notes after the results.", "values": {"plasma_frequency_eV": 2.68, "rms_fermi_velocity_1e5_m_per_s": 2.6, "resistivity_times_mean_free_path_1e-16_ohm_m2": 19.4, "lowest_plasma_frequency_eV": 1.37, "highest_plasma_frequency_eV": 4.09, "resistivity_times_mean_free_path_along_best_axis_1e-16_ohm_m2": 9.23, "resistivity_times_mean_free_path_along_worst_axis_1e-16_ohm_m2": 54.9}, "structure": {"cell": {"a": 6.413, "b": 3.649, "c": 11.002, "beta": 90.78}, "sites": [["Ti", "2e", 0.0137, 0.25, 0.2079], ["Ti", "2e", 0.5306, 0.25, 0.1153], ["Ti", "2e", 0.6534, 0.25, 0.4218], ["Rh", "2e", 0.0191, 0.25, 0.5957], ["Rh", "2e", 0.1492, 0.25, 0.9559], ["Rh", "2e", 0.6418, 0.25, 0.7056], ["Si", "2e", 0.236, 0.25, 0.4157], ["Si", "2e", 0.2783, 0.25, 0.7513], ["Si", "2e", 0.7638, 0.25, 0.9149]], "relaxed_in": "r²SCAN", "starting_structure": "a calculated one from the Alexandria database"}, "ground_state": {"method": "r²SCAN", "program": "dft", "energy_above_hull_meV_per_atom": 15, "magnetic_order": "none"}, "notes_on_the_results": {"notes": ["The plasma frequency is 4.09 eV along b, 1.73 at 29° from [10−1] and 1.37 along [101], with a root mean square of 2.68. On their own k-mesh, these sums have 0.58 states per eV and atom at the Fermi level.", "The resistivity times λ is 9.23 × 10⁻¹⁶ Ω m² along b, 36.1 at 25° from a and 54.9 at 5° from [101], with a harmonic mean of 19.4.", "The remaining notes are on the crystal's structure and ground state.", "The crystal lies 15 meV per atom above another structure of this formula, one from the Materials Project in space group Pnma."]}, "run_times": {"this_property": ["r²SCAN single point with band energies, 8 runs (18 atoms, 180 k-points): from 15 s (bands at 320 k-points) to 1.8 min (bands at 793 k-points) on 16 vCPUs, summing to 5.3 min.", "BoltzTraP2, band interpolation and Boltzmann transport, 4 runs (18 atoms): from 2 s (10 bands, 80 irreducible k-points) to 8 s (11 bands, 1,586 irreducible k-points) on 4 vCPUs (AMD EPYC), summing to 15 s.", "Together these used 85 vCPU-minutes."]}}